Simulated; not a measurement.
{"formula": "TaNb5W6", "space_group": "Immm", "property": "optical response and colour of a metal", "method": {"name": "r²SCAN", "program": "dft", "known_error": "In our tests on 21 metals, its reflectance near 633 nm missed the measured one by 4 percentage points in the median, but by 19 to 28 in copper, TiN and AuAl₂, and in an earlier test by 38 in VN."}, "notes": ["The spectrum is that of independent particles, without local fields or spin–orbit coupling. The free electrons' damping isn't calculated, but taken as 0.1 eV. The transitions between bands are smeared by 0.1 eV, and their lifetimes, which would smooth peaks and dips, are left out.", "A reflectance is a flat surface's at normal incidence, and the colour is that of its mirror reflection in daylight. They and ε are means over polarisations. The film is free-standing and has that mean ε, and the sunlight is AM1.5G. The sphere is far smaller than the wavelength, and a value for a range is a mean over photon energy.", "The lowest plasmon is taken as the first energy at which ε₁ rises through zero with an ε₂ under 2, or under 5 if that zero is sharp. The strongest peak of energy loss can lie far higher. Over 8 eV ε₁ often grazes zero, so the plasmon can be many eV wide, and another zero could have counted. Its energy hasn't been tested against measurement."], "structure": {"cell": {"a": 4.562, "b": 6.453, "c": 13.682}, "sites": [["Ta", "2a", 0, 0, 0], ["Nb", "2d", 0.5, 0, 0.5], ["Nb", "4i", 0, 0, 0.3332], ["Nb", "4j", 0.5, 0, 0.166], ["W", "4h", 0, 0.2496, 0.5], ["W", "8l", 0, 0.2502, 0.1668]], "relaxed_in": "r²SCAN", "starting_structure": "a calculated one from the Alexandria database"}, "values": {"unscreened_plasma_energy_of_free_electrons_eV": 7.83, "least_unscreened_plasma_energy_over_polarisations_eV": 7.59, "polarisation_of_plasmon_and_onset": "none, as they are those of the mean ε", "lowest_plasmon_eV": 14.6, "interband_onset_eV": null, "reflectance_percent": {"450 nm": 53, "550 nm": 52, "633 nm": 57, "650 nm": 60}, "permittivity_at_633_nm": {"ε1": -4.6, "ε2": 18}, "interband_ε2": {"0.5 eV": 35, "0.75 eV": 26, "1 eV": 24, "1.25 eV": 22, "1.5 eV": 24, "2 eV": 17, "3 eV": 20, "5 eV": 24}, "plasmonic_quality_−ε1/ε2_at_633_nm": 0.26, "colour_CIELAB": {"L*": 78, "a*": 3, "b*": 0, "C*": 3}, "sunlight_absorbed_by_an_opaque_piece_percent": 33, "daylight_through_a_10_nm_film_percent": 23, "width_of_hyperbolic_range_eV": 0.0, "absorption_of_a_small_sphere_in_water_um2_per_um3": {"400 to 700 nm": 13, "700 to 1350 nm": 4.2}, "mean_interband_ε2_from_800_to_2500_nm": 25}, "ground_state": {"method": "r²SCAN", "program": "dft", "energy_above_hull_meV_per_atom": 24, "magnetic_order": "none"}, "notes_on_the_results": {"notes": ["The free electrons' plasma energy is 7.83 eV (7.6 along a, 8.1 along b and 7.8 along c). The mean ε₁ first rises through zero at 2.16 eV, but with an ε₂ of 18 that is too damped to count as a plasmon. The lowest zero that is sharp, or has little loss, is the plasmon at 14.60 eV.", "Up to 8 eV, the mean ε₂ of the transitions between bands has a local peak of 25 at 4.9 eV. It is already over 1 at 0.3 eV, the lowest energy that is looked at, so no onset is given. A clear window, in which it stays under 1 just above the plasmon, is looked for only where the plasmon lies under 5 eV.", "Between 0.5 and 5 eV, a small sphere of it in water absorbs with its most prominent peak at 3.88 eV, where its cross-section for each volume is 28 μm² per μm³ and ε is 1.1 + 13i. The sphere's plasmon needs ε₁ near −3.5 and a small ε₂."]}, "run_times": {"this_property": ["r²SCAN single point with independent-particle optics (12 atoms, 320 k-points, 160-point k-mesh for the optics, 204 bands, k·p interpolation between the k-points): 6.6 min on 4 vCPUs (AMD EPYC)."]}}